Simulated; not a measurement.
{"material": "amorphous SiO₂/largely crystalline HfO₂ with an oxide layer of 50% Be and 50% Cs", "family": "dipole layers between amorphous silica and largely crystalline hafnia", "design": {"dopant": "Cs", "codopant": "Be", "share": 50}, "added_cations_1e14_per_cm2": {"Be": 3.63, "Cs": 3.63}, "method": "Learned potentials made this structure. NEP89 quenched the two films, and PET-MAD relaxed them, and then, with every mass set to 25 u, melted the middle of the stack at 5000 K, held it at 3200 K for 4.5 ps, cooled it to 1400 K in 9 ps and then to 100 K, and relaxed it. r²SCAN at 500 eV (PAW, Γ point, dipole correction) then relaxed it for up to 12 steps, towards 0.12 eV/Å. Atoms tagged 0 stayed where the potentials put them, and those tagged 2 moved as one body. The undoped stacks' and crystalline oxides' values were calculated beforehand in the DFT code, with the same PAW files. A threshold shift is the vacuum step of a blank, which is the same stack with a layer of HfO₂, less this stack's.", "check_against_measurements": "This method missed its check: for six elements, differences between mean shifts were 0.32 V off, where 0.25 was allowed and predicting no change gives 0.44. That supports a large change's direction, and not its size. The other quantities are unchecked. No measured shift was compared for Be. No measured shift was compared for Cs.", "limits": "There is no silicon channel, gate metal or fixed charge, and the layer was put at the interface by hand. The potentials have no explicit long-range electrostatics. PET-MAD's energies favour large dipoles more than r²SCAN's do, so it probably exaggerates differences between layers. The slab's free faces can set its gap. The melt's height is fixed by an assumed volume for each oxide, which the added thickness mostly repeats.", "note": "This is one small glass. Its step scatters from glass to glass by 0.6 to 1.2 V, depending on the layer, so only the mean of many is a prediction. A state's shares are as the DFT code divides it among the atoms, and another division would give other shares.", "zero_of_the_shifts": "The blank only adds HfO₂ to HfO₂, which should shift nothing, yet its vacuum step lies 0.26 ± 0.05 V from that of the stack with no layer, for an unknown cause. So the zero of these shifts is unsure by about that much, and those from the blank were mostly more negative than the measured ones.", "threshold_shift_of_all_cells_V": {"mean": -1.373, "standard_error": 0.101, "cells": 124, "mean_from_the_stack_with_no_layer": -1.105}, "r2SCAN": {"vacuum_step_hafnia_less_silica_eV": -0.273, "slab_gap_eV": 3.816, "highest_filled_state_shares": {"O": 0.94, "Si": 0.01, "Hf": 0.03, "Cs": 0.0, "Be": 0.02}, "lowest_empty_state_shares": {"O": 0.64, "Si": 0.29, "Hf": 0.03, "Cs": 0.05, "Be": 0.0}, "threshold_shift_V": -1.287, "largest_force_left_eV_per_angstrom": 0.063, "dopants": {"Be": {"effective_coordination_number": 3.2, "oxygen_bond_angstrom": 1.559, "share_of_its_oxygens_on_Si": 0.46, "share_of_its_oxygens_on_Hf": 0.62}, "Cs": {"effective_coordination_number": 6.8, "oxygen_bond_angstrom": 3.157, "share_of_its_oxygens_on_Si": 0.52, "share_of_its_oxygens_on_Hf": 0.52}}, "Si_O_Si_bridges": 44, "oxygens_on_one_Si": 7, "O_O_bonds": 0}, "structure_from_the_learned_potentials": {"cell_angstrom": [10.5, 10.5, 29.0], "elements": "O O Si O O O O Si Si O O Si O O O Si O O Si Si Si O O Si O O O Si O O Si Si O O O O O Si Si O O O Si Si O O Si O O Si O O O O O O O O O Si O Si Si O O O O Si Si O O Si O Hf O Hf O Hf Hf O O Hf Hf O O O O Hf O O O O O O O Hf O Hf O Hf O Hf O O Hf O O Hf O O O Hf O Hf O O O O O Hf O O O Hf O O O O Hf Hf O Hf Hf Hf O O O Hf O O O O O Hf O O Cs O O Be Cs Be Be O Be O Cs Cs", "tags": "01110100010100111001001000001100110001001010111011101010000110101111011111221112112122221122211211111212211122222222111112111212122112122221122211111111111111", "positions_angstrom": [[2.293, 9.936, 7.209], [7.942, 0.49, 9.79], [7.609, 8.379, 11.708], [2.94, 5.064, 10.965], [10.026, 10.475, 7.415], [9.146, 7.861, 11.428], [7.614, 9.796, 6.106], [3.198, 8.731, 6.615], [0.568, 2.601, 8.682], [4.374, 1.315, 12.805], [9.346, 1.275, 5.318], [4.0, 1.239, 11.243], [1.461, 1.271, 8.69], [9.196, 4.045, 5.449], [4.969, 5.579, 12.591], [6.288, 6.602, 9.778], [6.989, 7.259, 12.754], [6.15, 9.936, 8.261], [1.002, 10.329, 8.109], [3.963, 6.193, 11.496], [3.392, 6.002, 7.491], [3.493, 7.612, 7.768], [7.204, 4.763, 13.629], [0.441, 7.893, 5.815], [5.853, 1.203, 6.3], [0.282, 7.858, 7.456], [1.754, 5.787, 7.558], [6.083, 5.442, 6.757], [6.916, 5.489, 10.848], [5.198, 0.405, 10.535], [0.398, 6.431, 8.267], [9.341, 2.633, 6.238], [4.729, 6.785, 10.218], [3.725, 2.641, 10.404], [2.081, 8.043, 5.543], [0.166, 2.857, 7.14], [4.703, 9.292, 6.133], [3.079, 3.995, 9.742], [6.062, 10.117, 6.645], [10.09, 9.16, 5.234], [1.918, 8.144, 14.493], [6.029, 2.026, 8.76], [1.838, 7.709, 13.027], [9.2, 10.286, 6.009], [1.023, 9.432, 9.463], [1.541, 3.728, 9.298], [1.177, 10.181, 10.888], [9.614, 5.577, 7.671], [10.352, 0.511, 11.181], [5.192, 1.678, 14.216], [9.763, 2.463, 9.654], [6.267, 6.156, 8.2], [3.218, 7.388, 12.272], [4.55, 5.86, 6.29], [2.578, 0.375, 11.235], [10.116, 6.56, 5.303], [7.469, 5.895, 5.984], [5.995, 3.833, 6.761], [8.076, 2.392, 7.218], [6.362, 0.563, 9.415], [7.547, 9.796, 12.369], [9.087, 5.544, 6.094], [9.017, 1.376, 10.657], [3.85, 4.76, 8.461], [1.078, 8.737, 11.794], [0.734, 6.544, 12.527], [6.973, 8.024, 10.209], [0.106, 7.368, 11.267], [6.465, 2.39, 7.243], [8.26, 1.921, 11.927], [0.426, 6.65, 9.863], [6.602, 5.679, 12.482], [8.254, 4.36, 18.243], [7.977, 0.693, 19.485], [4.654, 0.587, 21.757], [8.146, 1.849, 23.336], [6.599, 7.155, 19.472], [1.098, 6.133, 19.557], [2.956, 3.428, 18.6], [6.392, 3.0, 23.765], [4.524, 2.141, 17.874], [10.062, 8.935, 18.226], [9.892, 4.435, 22.234], [7.444, 1.49, 17.659], [4.653, 5.837, 21.751], [9.899, 0.559, 23.71], [1.142, 0.593, 21.752], [4.648, 7.097, 23.333], [1.384, 2.243, 18.075], [8.006, 9.308, 18.573], [9.901, 8.25, 23.763], [8.149, 8.565, 21.95], [4.651, 8.564, 21.944], [6.354, 4.689, 20.037], [10.015, 4.687, 20.094], [4.647, 1.849, 23.336], [9.469, 10.072, 16.648], [4.7, 6.134, 19.516], [10.04, 9.932, 20.028], [6.39, 3.345, 18.056], [6.227, 9.842, 20.113], [1.143, 1.85, 23.335], [1.224, 7.58, 18.026], [1.143, 3.317, 21.943], [1.145, 7.1, 23.33], [2.933, 9.931, 20.132], [4.606, 4.634, 18.124], [10.125, 3.407, 18.135], [6.402, 0.559, 23.708], [4.646, 3.311, 21.941], [2.895, 5.807, 23.695], [9.899, 9.687, 22.236], [8.142, 5.843, 21.752], [2.894, 4.43, 22.231], [8.143, 3.316, 21.945], [1.137, 5.84, 21.75], [4.294, 10.185, 17.901], [2.876, 4.72, 20.112], [9.725, 2.696, 16.329], [8.566, 1.162, 15.851], [2.878, 7.202, 19.968], [2.896, 8.247, 23.761], [2.98, 1.974, 19.999], [4.649, 0.789, 19.651], [1.276, 4.748, 18.053], [6.396, 5.808, 23.709], [9.637, 7.105, 19.246], [6.396, 8.249, 23.766], [2.928, 8.634, 18.51], [6.402, 9.683, 22.239], [8.154, 0.592, 21.754], [1.17, 0.857, 19.615], [8.153, 5.766, 19.681], [6.394, 4.434, 22.235], [6.351, 1.917, 19.815], [9.894, 3.001, 23.763], [2.896, 0.558, 23.703], [8.148, 7.097, 23.337], [2.895, 2.999, 23.761], [4.364, 7.375, 17.924], [1.324, 10.06, 18.11], [1.148, 8.567, 21.939], [9.892, 5.809, 23.705], [2.899, 9.683, 22.236], [6.69, 3.731, 16.194], [9.212, 0.796, 14.079], [1.497, 0.444, 15.045], [4.446, 0.86, 15.421], [5.064, 3.267, 14.31], [4.432, 0.882, 16.922], [6.186, 8.706, 15.408], [7.975, 0.758, 13.071], [6.389, 3.931, 14.717], [6.764, 1.166, 14.281], [6.869, 8.649, 19.328], [9.731, 1.867, 19.403], [3.39, 5.64, 15.534], [9.968, 3.743, 13.336]]}, "structure_after_r2SCAN": {"cell_angstrom": [10.5, 10.5, 29.0], "elements": "O O Si O O O O Si Si O O Si O O O Si O O Si Si Si O O Si O O O Si O O Si Si O O O O O Si Si O O O Si Si O O Si O O Si O O O O O O O O O Si O Si Si O O O O Si Si O O Si O Hf O Hf O Hf Hf O O Hf Hf O O O O Hf O O O O O O O Hf O Hf O Hf O Hf O O Hf O O Hf O O O Hf O Hf O O O O O Hf O O O Hf O O O O Hf Hf O Hf Hf Hf O O O Hf O O O O O Hf O O Cs O O Be Cs Be Be O Be O Cs Cs", "tags": "01110100010100111001001000001100110001001010111011101010000110101111011111221112112122221122211211111212211122222222111112111212122112122221122211111111111111", "positions_angstrom": [[2.293, 9.936, 7.209], [7.946, 0.481, 9.727], [7.604, 8.411, 11.651], [2.954, 5.058, 10.96], [10.026, 10.475, 7.415], [9.131, 7.875, 11.347], [7.614, 9.796, 6.106], [3.198, 8.731, 6.615], [0.568, 2.601, 8.682], [4.381, 1.318, 12.712], [9.346, 1.275, 5.318], [3.976, 1.228, 11.175], [1.461, 1.271, 8.69], [9.196, 4.045, 5.449], [4.987, 5.638, 12.558], [6.268, 6.637, 9.756], [7.005, 7.292, 12.702], [6.15, 9.936, 8.261], [1.002, 10.329, 8.109], [3.954, 6.218, 11.474], [3.392, 6.002, 7.491], [3.493, 7.612, 7.768], [7.255, 4.767, 13.507], [0.441, 7.893, 5.815], [5.853, 1.203, 6.3], [0.282, 7.858, 7.456], [1.754, 5.787, 7.558], [6.083, 5.442, 6.757], [6.912, 5.519, 10.792], [5.156, 0.37, 10.472], [0.398, 6.431, 8.267], [9.341, 2.633, 6.238], [4.706, 6.812, 10.187], [3.712, 2.63, 10.346], [2.081, 8.043, 5.543], [0.166, 2.857, 7.14], [4.703, 9.292, 6.133], [3.071, 3.997, 9.731], [6.062, 10.117, 6.645], [10.09, 9.16, 5.234], [1.908, 8.214, 14.466], [6.029, 2.026, 8.76], [1.812, 7.74, 13.014], [9.2, 10.286, 6.009], [1.017, 9.423, 9.448], [1.531, 3.736, 9.294], [1.148, 10.19, 10.867], [9.614, 5.577, 7.671], [10.318, 0.516, 11.125], [5.221, 1.709, 14.086], [9.75, 2.478, 9.62], [6.267, 6.156, 8.2], [3.175, 7.394, 12.238], [4.55, 5.86, 6.29], [2.542, 0.391, 11.204], [10.116, 6.56, 5.303], [7.469, 5.895, 5.984], [5.995, 3.833, 6.761], [8.076, 2.392, 7.218], [6.358, 0.561, 9.406], [7.546, 9.84, 12.276], [9.087, 5.544, 6.094], [8.992, 1.388, 10.601], [3.85, 4.76, 8.461], [1.053, 8.756, 11.775], [0.702, 6.578, 12.529], [6.945, 8.062, 10.164], [0.094, 7.382, 11.251], [6.465, 2.39, 7.243], [8.193, 1.966, 11.822], [0.442, 6.642, 9.861], [6.618, 5.718, 12.42], [8.291, 4.409, 18.021], [8.016, 0.73, 19.258], [4.683, 0.652, 21.516], [8.175, 1.914, 23.095], [6.633, 7.208, 19.231], [1.136, 6.18, 19.32], [2.981, 3.474, 18.385], [6.421, 3.065, 23.524], [4.562, 2.189, 17.672], [10.098, 8.975, 17.992], [9.921, 4.5, 21.992], [7.457, 1.52, 17.438], [4.682, 5.902, 21.51], [9.928, 0.624, 23.469], [1.172, 0.658, 21.511], [4.677, 7.162, 23.092], [1.412, 2.287, 17.855], [8.045, 9.345, 18.347], [9.931, 8.315, 23.522], [8.178, 8.63, 21.708], [4.68, 8.629, 21.703], [6.391, 4.743, 19.794], [10.052, 4.744, 19.851], [4.676, 1.914, 23.095], [9.5, 10.124, 16.427], [4.733, 6.194, 19.284], [10.072, 9.987, 19.784], [6.416, 3.408, 17.89], [6.262, 9.89, 19.875], [1.173, 1.915, 23.093], [1.262, 7.617, 17.799], [1.172, 3.382, 21.702], [1.174, 7.165, 23.088], [2.958, 9.995, 19.895], [4.635, 4.682, 17.916], [10.156, 3.464, 17.927], [6.432, 0.624, 23.466], [4.675, 3.376, 21.7], [2.924, 5.872, 23.454], [9.928, 9.752, 21.995], [8.171, 5.908, 21.511], [2.924, 4.495, 21.989], [8.172, 3.381, 21.704], [1.167, 5.905, 21.508], [4.339, 10.222, 17.699], [2.892, 4.787, 19.872], [9.764, 2.758, 16.113], [8.6, 1.223, 15.663], [2.918, 7.266, 19.74], [2.925, 8.312, 23.52], [3.011, 2.038, 19.779], [4.684, 0.845, 19.437], [1.304, 4.794, 17.813], [6.426, 5.872, 23.468], [9.668, 7.152, 19.002], [6.425, 8.314, 23.525], [2.956, 8.678, 18.284], [6.431, 9.748, 21.997], [8.183, 0.657, 21.513], [1.206, 0.9, 19.382], [8.193, 5.827, 19.446], [6.424, 4.499, 21.994], [6.394, 1.972, 19.606], [9.923, 3.066, 23.522], [2.925, 0.623, 23.462], [8.177, 7.162, 23.096], [2.924, 3.064, 23.52], [4.4, 7.422, 17.685], [1.356, 10.104, 17.875], [1.177, 8.632, 21.698], [9.922, 5.874, 23.464], [2.928, 9.748, 21.995], [6.698, 3.794, 16.026], [9.255, 0.855, 13.892], [1.526, 0.555, 14.928], [4.476, 0.885, 15.266], [5.089, 3.298, 14.133], [4.478, 0.924, 16.754], [6.3, 8.724, 15.485], [7.961, 0.803, 12.969], [6.41, 3.95, 14.564], [6.794, 1.215, 14.149], [6.906, 8.697, 19.101], [9.757, 1.919, 19.175], [3.459, 5.673, 15.383], [10.012, 3.758, 13.205]]}, "run_times": ["melt and quench of 2 cells with the learned potential PET-MAD, 64 runs (158 atoms): 2,095 to 4,221 s each on 4 vCPUs (AMD EPYC, Intel Xeon).", "r²SCAN relaxation, 125 runs (158 atoms): 93 to 1,151 s each on 16 vCPUs (AMD EPYC, Intel Xeon).", "HSE06 single point, 4 runs (158 atoms): 336 to 896 s each on 16 vCPUs (AMD EPYC, Intel Xeon)."]}